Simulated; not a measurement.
{"formula": "KAcPo2", "space_group": "R-3m", "property": "refractive index and optical absorption", "method": {"name": "r²SCAN with spin–orbit coupling, by independent particles, with the shift that would give HSE06's gap without the coupling, and without excitons, local fields or phonons", "program": "dft", "known_error": "In our tests it missed 15 measured gaps of compounds of Tl, Pb or Bi by 0.4 eV on average, mostly too low, and eight refractive indices were 4% too high."}, "notes": ["Each transition is smeared by 0.1 eV, which limits how well an onset is placed.", "The remaining notes are on the crystal's structure and ground state.", "Nearly all the compounds of Po from which the hull is built are copies of like elements' compounds, so a missing competing phase is likelier than usual.", "Without spin–orbit coupling, the gap in r²SCAN+rVV10 of a compound of Pb, Bi or Po can be far wider than the real one, as it is in PbTe and Bi₂Te₃.", "With spin–orbit coupling a gap in r²SCAN+rVV10 is usually too narrow, so it needn't be nearer the real one than the gap without."], "structure": {"cell": {"a": 4.904, "c": 24.85}, "sites": [["K", "3a", 0, 0, 0], ["Ac", "3b", 0, 0, 0.5], ["Po", "6c", 0, 0, 0.2436]], "relaxed_in": "r²SCAN+rVV10", "starting_structure": "a guess, made by putting other elements into another crystal's structure, with its cell estimated from like compounds, by learned potentials and a fit to DFT's volumes"}, "values": {"refractive_index_at_long_wavelengths": 2.6, "electronic_permittivity": 6.76, "refractive_index_at_589_nm": 3.36, "refractive_index_at_589_nm_by_polarisation": {"across c": 3.54, "along c": 2.97}, "birefringence_at_long_wavelengths": 0.186, "birefringence_at_589_nm": 0.574, "abbe_number": null, "onset_of_direct_absorption_at_1_per_μm_eV": 1.95, "onset_above_band_gap_eV": 0.47, "onset_of_direct_absorption_at_10_per_μm_eV": 2.16, "direct_absorption_at_589_nm_per_μm": 8.0, "efficiency_of_an_ideal_solar_cell_0.5_μm_thick_by_direct_absorption_percent": 16.7}, "ground_state": {"method": "r²SCAN+rVV10", "program": "dft", "energy_above_hull_meV_per_atom": 0, "magnetic_order": "none"}, "notes_on_the_results": {"notes": ["Every transition is moved up by 0.16 eV, which without the coupling would make the least direct gap 2.59 eV, as in HSE06. The coupling narrows r²SCAN's least direct gap by 0.64 eV, to 1.80 eV, which the shift makes 1.95 eV. It narrows r²SCAN's band gap by 0.72 eV, and the same change turns the 2.20 eV in HSE06 into 1.48 eV.", "Up to 9 eV, the mean ε₂, smoothed by 0.1 eV, has peaks of 7.3 at 2.5 eV and 8.6 at 4.7 eV.", "Light of 589 nm lies above the direct gap, so the index there is the real part of a complex one, which we haven't tested and which can change fast with the wavelength. The mean index doesn't rise from 656 nm to 486, where it is 3.17 and 3.08, so it has no Abbe number.", "Sunlight (AM1.5G) offers 29.8 mA/cm² above the band gap of 1.48 eV, of which a film 500 nm thick on a mirror, with no reflection at its front, absorbs 15.6 by direct transitions. With only the radiative loss of a perfect absorber with that gap, a film's efficiency would be 16.7%. With so indirect a gap a real film also absorbs with a phonon's help, as silicon does, and could be far more efficient.", "Without the coupling, by the same functional and shift, absorption would reach 1 per μm at 2.59 eV, which is 0.39 eV above its band gap of 2.20 eV; the index at 589 nm would be 2.86; a film's efficiency would be 8.8%."]}, "run_times": {"this_property": ["r²SCAN single point, 2 runs (4 atoms): 8 s (64 k-points) and 10 s (256 k-points) on 4 vCPUs (Intel Xeon).", "r²SCAN single point with band energies, 2 runs (4 atoms, 64 k-points): 12 s (bands at 26 k-points) and 14 s (bands at 56 k-points) on 4 vCPUs (Intel Xeon).", "HSE06 single point with band energies (4 atoms, 64 k-points, bands at 2 k-points): 19 s on 16 vCPUs (Intel Xeon).", "r²SCAN+SOC single point with band energies (4 atoms, 64 k-points, with a search for the band edges over many further k-points): 87 s on 16 vCPUs (Intel Xeon).", "r²SCAN+SOC single point with independent-particle optics (4 atoms, 196 k-points, 12,544-point k-mesh for the optics, 84 empty bands): 21 min on 32 vCPUs (Intel Xeon).", "r²SCAN single point with independent-particle optics (4 atoms, 196 k-points, 12,544-point k-mesh for the optics, 42 empty bands): 3.0 min on 16 vCPUs (Intel Xeon).", "r²SCAN single point with independent-particle optics (4 atoms, 108 k-points, 42 empty bands, k·p interpolation between the k-points): 4.2 min on 4 vCPUs (Intel Xeon).", "Together these used 13 vCPU-hours."]}}